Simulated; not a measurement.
{"film": "amorphous Ga–Zn oxide (Ga:Zn = 5:1)", "defect": "an oxygen vacancy", "method": "Plane-wave PAW DFT in VASP 6.6.1, with the potentials In_d, Ga_d_GW, Zn, O and H, at 450 eV, in a periodic amorphous cell of about 72 metal atoms, made self-consistent at the one k-point (¼, ¼, ¼). Each run begins with a rough one in PBEsol, which in a charged cell gives a BRMIX warning, as it starts from neutral atoms. Every run is a single point at a structure that r²SCAN relaxed in our DFT code, in a cell that a learned potential had quenched. A defect's structure is a minimum from a search about one site. It needn't be the lowest there, nor its charge the stable one. The cell has one defect for about 100 O, and a uniform background cancels any charge. Its O are matched to the perfect film's by the least movement, which also names any vacant site, and a distance from the defect is from the nearest of that site and its H. r²SCAN and LAK are meta-GGAs, and HSE06 is a screened hybrid. A shift is a core electron's binding energy, as XPS sees it, less its element's mean in the perfect cell. An initial-state shift has no hole, and is that of the depth of r²SCAN's 1s level, for the metals too. A shift with the hole comes from the cost in total energy of taking an electron from one atom's O 1s, In 3d, Ga 2p or Zn 2p shell and out of the cell, while the valence electrons relax, without spin, and the atoms and the other core electrons are held. That cost less the 1s level's depth is set against its mean over eight O, or two atoms of that metal, drawn at random from the perfect cell, and the difference is added to the initial-state shift. A defect's cell is aligned with the perfect one on the levels of the half of the atoms that lie furthest from the defect. The atoms described are any hydroxyl's O, the nearest metal to any H on metal and, where electrons are trapped, the nearby metal or pair of metals whose spheres gain most s electrons in r²SCAN. Beside an H, those must also match the metals that hold the electrons in our DFT code. If that leaves no O or no metal, the most changed one is added, which is that within 4 Å whose 1s level the defect moves most, up or down. In, Ga and Zn count as bonded to O within 2.65, 2.35 and 2.5 Å, and to H within 2.45, 2.2 and 2.25, and H to O within 1.3.", "film's_making": "The film is modelled by 8 cubic, periodic and stoichiometric cells of 174 atoms, with no surface and no hydrogen of their own. A learned potential cooled each from a melt, at 10 K/ps from 1,900 to 700 K, at no pressure. r²SCAN relaxed the cells to zero pressure, though a cube keeps a shear stress of about 1 GPa, and aged them: it put a vacancy (neutral, and +2) or a proton at each O, or a hydride beside each metal atom, relaxed, undid that and relaxed again, and kept any form that was over 0.04 eV lower with no O–O or metal–metal bond. A wider search can still find lower ones. A sputtered or ALD film isn't made so, and its structure may differ.", "known_errors": "An initial-state shift can have the wrong sign beside a defect: in our first 450 or so defects, r²SCAN's hole added 0.4 to 1.0 eV at a hydroxyl, and took 0.3 to 1.0 eV from a metal with trapped electrons, 0.2 ± 0.1 from a hydride's metal and 0.1 ± 0.2 from an O beside a vacancy. Beside a charged defect that was alone, with no free carriers, the shifts would be roughly 0.2 eV higher for each positive charge and lower for each negative one, which can be 100% of them, and that isn't added. The few drawn atoms leave the zero of the shifts with a hole unsure by about 0.04 eV, or 8% of a shift of 0.5 eV. In five defects' cells, a cutoff of 600 eV or four k-points moved r²SCAN's shifts by at most 0.01 eV, or 2% of their mean size. Between gases, such shifts were within about 5% of those of PySCF with all electrons, though each metal had only two or three gases. No larger cell was tried, and no second code has repeated a film.", "lab_check": "Against hydroxyls' measured O 1s shifts in eight crystalline hydroxides and oxyhydroxides, r²SCAN's were 14% (0.16 eV) off on average, mostly too small, which passes our bar of 25%. LAK's and HSE06's were 12% off. In amorphous InGaZnO₄, ZnGa₂O₄ and ZnAl₂O₄, seven separations of O 1s from a metal's line, less the same in that metal's own oxide, were 92% (0.23 eV) off in r²SCAN, which misses that bar, though the sources themselves scatter by 0.1 to 0.3 eV. The shifts of metal–metal bonds in GaSe and InSe had the right sign and were 33% too small, but are too few for a test. No shift at a vacancy or a hydride was checked.", "series": "XPS shifts: oxygen vacancies in amorphous Ga–Zn oxide (Ga:Zn = 5:1)", "cell": {"name": "cell 2, site 108", "atoms_with_no_defect": "Ga60 Zn12 O102", "side_Å": 12.89, "film's_density_g/cm³": 5.2}, "charge": "+2", "metals_about_the_vacant_site_in_the_perfect_film": "Ga3Zn", "atoms_within_4_Å_of_the_defect_or_described_below,_by_their_numbers_in_this_cell,_xyz_in_Å": "the vacant site: 0.00 0.00 0.00; Ga 8: -0.91 0.42 -1.64; O 85: -0.47 1.93 -0.70; Zn 67: 2.14 -0.87 0.49; O 133: 0.80 -2.19 -0.40; Ga 51: -0.23 2.09 1.12; O 157: -2.31 -0.27 -0.60; Ga 20: -2.14 -0.58 1.25; O 119: -1.50 0.97 1.97; O 89: 1.54 1.81 1.52; O 135: 1.50 -0.75 2.30; O 123: -1.03 -1.90 1.89; O 104: -0.74 -1.39 -2.52; O 142: 2.92 -0.06 -1.09; Ga 38: -0.35 -3.14 0.70; Ga 42: 0.64 -2.61 -2.17; O 153: -0.94 1.03 -3.36; Ga 12: 0.28 -1.72 3.25; Ga 10: 2.24 0.72 3.15", "about_this_form": ["A wider search in r²SCAN has since found a lower form at this site and charge."], "atoms": [{"line": "O 1s of atom 104", "is": "the most changed O within 4 Å", "neighbours_(and_how_many_O_each_metal_has)": "Ga at 1.85 Å (4 O), Ga at 1.87 Å (4 O), Ga at 2.03 Å (4 O)", "from_the_defect_Å": 2.97, "in_the_perfect_film": "Ga at 1.77 Å (4 O), Ga at 1.79 Å (4 O)", "moved_from_there_Å": 1.01, "initial-state_shift_in_r²SCAN_eV": 0.71, "of_which_the_change_from_the_perfect_film_eV": 1.63, "shift_with_the_hole_eV": {"r²SCAN": 0.59, "LAK": 0.61, "HSE06": 0.65}}, {"line": "Ga 2p of atom 8", "is": "the most changed metal within 4 Å", "neighbours": "O at 1.82, 1.83, 1.88 and 2.03 Å; nearest metal Ga at 2.73 Å", "from_the_defect_Å": 1.92, "in_the_perfect_film": "O at 1.77, 1.84, 1.86 and 1.88 Å; nearest metal Ga at 2.70 Å", "moved_from_there_Å": 0.37, "initial-state_shift_in_r²SCAN_eV": 1.07, "of_which_the_change_from_the_perfect_film_eV": 0.89, "shift_with_the_hole_eV": {"r²SCAN": 1.01, "LAK": 1.01, "HSE06": 1.12}}], "other_atoms_within_4_Å": {"columns": "the atom (and its neighbours), its distance from the defect in Å, its initial-state shift in r²SCAN, and the change in that from the perfect film, in eV", "rows": ["O 85 (Ga2Zn) 2.11 0.44 0.33", "Zn 67 (4 O, was 5 O) 2.36 0.65 0.72", "O 133 (Ga2Zn) 2.36 0.54 0.66", "Ga 51 (4 O) 2.39 0.43 0.08", "O 157 (Ga3) 2.40 1.37 0.65", "Ga 20 (4 O, was 5 O) 2.54 0.91 0.39", "O 119 (Ga3) 2.65 0.72 0.23", "O 89 (Ga3) 2.82 0.06 0.02", "O 135 (Ga2Zn) 2.84 -0.03 0.16", "O 123 (Ga3) 2.87 0.50 0.29", "O 142 (Ga2Zn) 3.12 0.34 0.44", "Ga 38 (4 O, was 5 O) 3.23 0.38 0.32", "Ga 42 (4 O) 3.45 0.28 0.89", "O 153 (Ga2Zn) 3.64 0.39 0.04", "Ga 12 (4 O, was 5 O) 3.69 0.20 -0.08", "Ga 10 (5 O) 3.93 -0.03 0.02"]}, "initial-state_shifts_in_r²SCAN_of_the_cell's_101_O": {"mean_change_from_the_perfect_film_of_the_10_within_4_Å_eV": 0.44, "greatest_eV": {"here": 1.37, "at_the_same_sites_in_the_perfect_film": 0.72}, "number_over_+0.8_eV": {"here": 5, "at_the_same_sites_in_the_perfect_film": 0}}, "rough_addition_to_the_shifts_beside_the_defect_if_it_were_alone,_with_no_background_or_free_carriers,_as_a_point_charge_in_the_film's_calculated_static_permittivity_eV": 0.47, "mean_seconds_for_one_hole_on_16_vCPUs,_with_the_last_two_starting_from_r²SCAN's_orbitals": {"the start in PBEsol": 242, "r²SCAN": 314, "LAK": 302, "HSE06": 2484}, "run_times": ["r²SCAN ground state, with core levels and field gradients, in VASP, 2 runs (173 to 174 atoms): 493 to 684 s each on 16 vCPUs (AMD EPYC, Intel Xeon).", "single points with a core hole in r²SCAN, then LAK, then HSE06, in VASP, 2 runs (173 atoms): 2,921 to 3,764 s each on 16 vCPUs (AMD EPYC, Intel Xeon).", "LAK ground state, with core levels and field gradients, in VASP (173 atoms): 869 s on 16 vCPUs (Intel Xeon).", "HSE06 ground state, with core levels and field gradients, in VASP (173 atoms): 4,464 s on 16 vCPUs (AMD EPYC)."]}